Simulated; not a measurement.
{"formula": "La6Sn2ON", "space_group": "Fm-3m", "property": "Mössbauer parameters", "of": {"nucleus": "119Sn"}, "method": {"name": "r²SCAN+rVV10", "program": "dft", "known_error": "In our tests its isomer shifts missed 27 measured ones by 0.12 mm/s on average, and its splittings were typically a quarter off, and too large for tin(II)."}, "notes": ["The parameters are for atoms at rest. Velocities are for the γ ray of 23.87 keV.", "The isomer shift is against CaSnO₃ or SnO₂, from the density at the nucleus by a straight line that is fitted to the measured shifts of 27 sites. How well it ranks similar crystals hasn't been tested.", "The values leave out spin–orbit coupling."], "values": {"sites": {"Sn": {"isomer_shift_mm_per_s": 1.76, "quadrupole_splitting_mm_per_s": 0}}}, "structure": {"cell": {"a": 10.123}, "sites": [["La", "24e", 0.2518, 0, 0], ["Sn", "8c", 0.25, 0.25, 0.25], ["O", "4a", 0, 0, 0], ["N", "4b", 0.5, 0.5, 0.5]], "relaxed_in": "r²SCAN+rVV10", "starting_structure": "a calculated one from the Open Quantum Materials Database"}, "ground_state": {"method": "r²SCAN+rVV10", "program": "dft", "energy_above_hull_meV_per_atom": 0, "magnetic_order": "none"}, "notes_on_the_results": {"notes": ["By Löwdin's projections, Sn's valence shell holds 1.37 s and 3.08 p electrons. These counts move charge from anions to cations, so they compare only between sites with like neighbours, and to about 0.03 electron. In a few test crystals an s electron was worth about +3.6 mm/s of shift, and a p electron −0.4."]}, "run_times": {"this_property": ["r²SCAN+rVV10 single point with electric field gradients (10 atoms, 12×12×12 k-mesh): 12 s on 16 vCPUs (AMD EPYC).", "r²SCAN+rVV10 single point with electric field gradients (10 atoms, 9×9×9 k-mesh): 14 s on 4 vCPUs (AMD EPYC).", "r²SCAN+rVV10 single point (10 atoms, 7×7×7 k-mesh): 19 s on 4 vCPUs (AMD EPYC).", "Together these used 5.4 vCPU-minutes."]}}